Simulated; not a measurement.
{"formula": "Fe2Pd8Sn", "space_group": "C2/m", "property": "band gap", "method": {"name": "HSE06, without phonons or spin–orbit coupling", "program": "dft", "known_error": "In our tests HSE06 closed several narrow gaps, of up to 0.3 eV, and an optical one of 0.75 eV. A zero can also be false where the real crystal has a lower symmetry."}, "notes": ["The remaining notes are on the crystal's structure and ground state.", "r²SCAN puts the magnetic metals Cr, Fe and Co too low in energy beside many of their compounds, so one that has been made can seem unstable, most of all where that element is among its competing phases.", "r²SCAN can give a metal moments that are too large, or that the real one lacks, and can choose the wrong order."], "values": {"band_gap_eV": 0.0}, "structure": {"cell": {"a": 13.865, "b": 4.007, "c": 6.189, "beta": 106.39}, "sites": [["Fe", "4i", 0.2781, 0, 0.3486], ["Pd", "4i", 0.101, 0, 0.4672], ["Pd", "4i", 0.1813, 0, 0.9229], ["Pd", "4i", 0.3483, 0, 0.7847], ["Pd", "4i", 0.4557, 0, 0.2683], ["Sn", "2a", 0, 0, 0]], "relaxed_in": "r²SCAN", "starting_structure": "a calculated one from the Alexandria database"}, "ground_state": {"method": "r²SCAN", "program": "dft", "energy_above_hull_meV_per_atom": 24, "band_gap_eV": 0.0, "band_gap_with_spin_orbit_eV": 0.0, "magnetic_order": "ferromagnetic"}, "notes_on_the_results": {"notes": ["Neither spin has a gap at the Fermi level in HSE06."]}, "run_times": {"this_property": ["HSE06 single point with band energies (11 atoms, 135 k-points, bands at 14 k-points, spin-polarised): 2.0 min on 16 vCPUs (AMD EPYC).", "HSE06 single point (11 atoms, 135 k-points, spin-polarised): 2.9 min on 16 vCPUs (AMD EPYC).", "Together these used 78 vCPU-minutes."]}}